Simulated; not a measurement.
{"formula": "Zr2Nb4C3Sb3", "space_group": "C2/c", "property": "Mössbauer parameters", "of": {"nucleus": "121Sb"}, "method": {"name": "r²SCAN", "program": "dft", "known_error": "In our tests its isomer shifts missed 16 measured ones by 0.5 mm/s on average, and its quadrupole couplings missed 83 measured ones of various elements, three of them Sb's, by 10% in the median."}, "notes": ["The parameters are for atoms at rest. Velocities are for the γ ray of 37.13 keV. The coupling is eQVzz, for the ground level's tabulated quadrupole moment Q of −543 mb (Stone, IAEA, INDC(NDS)-0833, 2021). A site's number counts its element's sites in the structure's order.", "The isomer shift is against InSb, from the density at the nucleus by a straight line that is fitted to the measured shifts of 16 sites. In our tests that line put InSb itself at +0.47 mm/s, and not at zero. How well it ranks similar crystals hasn't been tested.", "Spin–orbit coupling is left out, which can move the gradients at and beside Sb. In our tests it moved some heavy elements' by next to nothing, and Bi's in Bi₂Se₃ by over half.", "Where the asymmetry is near 1, the signs and Vzz's axis say little."], "caution": "Some of these results are doubtful; see the notes after them.", "structure": {"cell": {"a": 10.249, "b": 5.931, "c": 13.57, "beta": 104.55}, "sites": [["Zr", "8f", 0.0517, 0.0824, 0.9072], ["Nb", "8f", 0.1105, 0.4151, 0.0807], ["Nb", "8f", 0.2238, 0.4176, 0.4194], ["C", "4c", 0.25, 0.25, 0], ["C", "8f", 0.0833, 0.2504, 0.4999], ["Sb", "4e", 0, 0.5675, 0.25], ["Sb", "8f", 0.175, 0.092, 0.2499]], "relaxed_in": "r²SCAN", "starting_structure": "a calculated one from the Open Quantum Materials Database"}, "values": {"sites": {"Sb1": {"isomer_shift_mm_per_s": 0.57, "quadrupole_coupling_mm_per_s": 7.33, "Vzz_1e21_V_per_m2": 16.7, "asymmetry": 0.98}, "Sb2": {"isomer_shift_mm_per_s": 0.62, "quadrupole_coupling_mm_per_s": -6.95, "Vzz_1e21_V_per_m2": 15.9, "asymmetry": 0.97, "Vzz_axis": "at 89° to its shortest bond (to Zr)"}}, "mean_isomer_shift_mm_per_s": 0.6}, "ground_state": {"method": "r²SCAN", "program": "dft", "energy_above_hull_meV_per_atom": 59, "magnetic_order": "none"}, "notes_on_the_results": {"notes": ["At Sb1 the asymmetry is so near 1 that the quadrupole coupling and Vzz have no sign.", "By Löwdin's projections, Sb1's valence shell holds 1.55 s and 3.54 p electrons, of which the p orbital along the axis of Vzz holds 1.08 electrons, and the two across it 1.23 each on average; Sb2's valence shell holds 1.54 s and 3.55 p electrons, of which the p orbital along the axis of Vzz holds 1.09 electrons, and the two across it 1.23 each on average. These counts move charge from anions to cations, so they compare only between sites with like neighbours, and to about 0.03 electron. In our tests an imbalance of under 0.2 electron followed the gradient poorly. In a few test crystals an s electron was worth about −19 mm/s of shift, and a p electron +1."]}, "run_times": {"this_property": ["r²SCAN single point with electric field gradients, 2 runs (24 atoms): 34 s (240 k-points) and 60 s (480 k-points) on 16 vCPUs (Intel Xeon).", "r²SCAN single point (24 atoms, 240 k-points): 62 s on 16 vCPUs (Intel Xeon).", "Together these used 42 vCPU-minutes."]}}